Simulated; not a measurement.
{"property": "core-level binding energies and their shifts (XPS)", "surface": "bare β-Ga₂O₃(010)", "species": "AlCl3 (aluminium trichloride), after a reaction on the surface. It is split into AlCl2 (bonded to the surface's Ga and O) and Cl (bonded to the surface's Ga). Within the adsorbate 1 Al–Cl bond opened. Within the slab 1 Ga–O bond opened.", "structure_from": "r²SCAN+rVV10 in our DFT code relaxed it, after a search with a learned potential. That search was for the whole adsorbate and met this product on the way, so other products may lie lower, and the barrier to it wasn't calculated. In that functional it lies at -4.70 eV from the clean slab and the free adsorbate.", "series": ["Core levels of the products of the adsorption of the methylaluminium chlorides on bare β-Ga₂O₃(010), changing the number of Cl", "Core levels of the products of the adsorption of compounds of Al on bare β-Ga₂O₃(010), changing the ligands", "Core levels of the products of the adsorption of the compounds MCl3 on bare β-Ga₂O₃(010), changing the central atom M", "Core levels of the products of the adsorption of AlCl3 on bare oxides, changing the oxide", "Core levels of the products of the adsorption of AlCl3 on β-Ga₂O₃(010), changing how the surface is ended"], "slab": "The slab was cut from the bulk crystal, with 6 planes, of which the lowest 2 are held. Its back is bare and relaxed. Here its cell has 48 Ga, 72 O, Al and 3 Cl in all, on 1.37 nm², which makes 0.73 of the added species per nm². The clean face is metastable, as a rearranged form of a slab of 120 atoms lies about 1.2 eV lower in r²SCAN+rVV10.", "definition": "A binding energy is the energy that takes one electron out of that atom's core shell, with the other electrons relaxed and the nuclei held, as in the main line of an X-ray photoelectron spectrum (XPS). It counts from the clean face's vacuum level, with the substrate's own lines held where they are on the clean face, as spectra are aligned in practice. A measured spectrum counts from the sample's Fermi level, and so lies several eV lower, so it's the distances between the lines here, the substrate's included, that compare with one. A shift is this line less the other, so that a positive one is a higher binding energy. Its initial-state part is the change in the depth of the shell's Kohn–Sham level without a hole, and its final-state part is the rest, which is negative where the hole is better screened. Satellites, multiplets and vibrations are left out.", "method": "Plane-wave PAW DFT in VASP 6.6.1, in r²SCAN, HSE06 and PBEsol, all on that one structure, with a cutoff of 450 eV, real-space projectors, Gaussian smearing of 0.05 eV, the Γ point, and the Coulomb kernel cut off across the vacuum. The PAW files are Ga_d, O, Al_GW and Cl_GW. Each energy is the difference of two self-consistent total energies, with and without the hole (ΔSCF). The hole is spherical and has no spin, and the rest of the core is frozen. The runs have no spin. The electron leaves the slab. Our own classical correction turns the thin slab, with a hole in every cell, into a thick solid with one hole. It treats the hole as a charge in a layered dielectric (after Komsa and Pasquarello, Phys. Rev. Lett. 110, 095505, 2013), whose permittivity is the slab's own answer to a field in r²SCAN. With a hole the bands' fillings are held, with few or no empty bands, so VASP's warnings of too few bands and of their order are expected. The energy is minimised until a step gains under 3 meV, or for at most 16 steps (twice, if those still gain over 30), in PBEsol from the ground state's orbitals, and then in each other functional from the last one's. That aims at the state which grows out of the ground state, though where the hole pulls an empty level down, electrons can drift into it. Charges are Bader's, from critic2, and count the hole's own. They're only a rough guide to a shift, since a hole makes its atom's basin swell, and the border between two atoms of one element moves easily. So a species' gain of Bader electrons overstates what the hole draws from the slab, most of all where its atom is bonded to the surface. A bond here is a distance within about 0.4 Å of the sum of two covalent radii.", "scale": "The calculation gives only differences, so each functional is made to match one measured line of each element, which no shift depends on: Al 2p3/2 at 72.7 eV from the Fermi level in aluminium (as given by Preobrajenski et al., 2021), with HSE06 made to match r²SCAN on AlCl3 gas instead; Cl 2p3/2 at 207.39 eV in HCl gas (as given by Beach, 1985); Ga 2p3/2 at 1116.4 eV from the Fermi level in gallium (as given by the X-Ray Data Booklet), with HSE06 made to match r²SCAN on GaMe3 gas instead; O 1s at 539.9 eV in H2O gas (as given by Ozaki et al., 2016). ", "known_errors": "Our lab check was on OH, water and small molecules on oxides, half of them on TiO₂. r²SCAN missed 14 measured shifts between two lines of one element in one sample by 0.30 eV on average, or 11% of their mean size (HSE06 by 0.31 eV and PBEsol by 0.29 eV), and by 1.1 at most, and had the right sign in 14 of the 14 of 0.2 eV or more. It missed 4 distances between lines of unlike elements by 0.34 eV on average, or 0.16% (HSE06 by 0.26 eV and PBEsol by 0.53 eV), and by 0.5 at most. That met our own marks. It had no case like this one, with such a species on this sort of substrate, so these values' errors may be larger. The scale of Al and Ga is set in a metallic crystal, and carries over to other materials less well. On such scales r²SCAN's binding energies of gases were off from measurements by -0.1 to +0.1 eV for Sn, -1.2 to -0.3 eV for Ti, -1.1 to -0.3 eV for Cr, +0.3 to +0.4 eV for Fe and +0.2 to +0.9 eV for Co (at most 0.3%), and no other element was tested. A distance between such a line and another element's has that error too, and shifts between like compounds should be surer. On the molecules by which we chose the PAW files, r²SCAN's shifts differed on average from those of all-electron PySCF, whose whole core relaxes, by 0.15 eV for Al (6%; 6 molecules; 0.09 eV in the final-state part alone), 0.09 eV for Cl (3%; 7 molecules; 0.03 eV in the final-state part alone), 0.04 eV for Ga (2%; 4 molecules; 0.29 eV in the final-state part alone) and 0.03 eV for O (2%; 8 molecules; 0.05 eV in the final-state part alone). In tests on a few insulators and semiconductors, a line moved by 0.03 eV on average and 0.16 at most with the holes twice as far apart, at the same coverage (21 holes, in PBEsol); by 0.03 eV on average and 0.10 at most with a thicker slab (9 holes, in PBEsol); by 0.01 eV on average and 0.08 at most with a finer k-mesh (15 holes, in PBEsol); by 0.03 eV on average and 0.13 at most with a cutoff of 600 eV and exact projectors (9 holes, in r²SCAN). Between our thin slabs of one compound, the distance of the substrate's own lines from each other varies by up to about 0.4 eV (0.7 in SrTiO₃). No shift of a surface species from a free molecule was checked against measurements, and such a one also has the error of the face's vacuum level. The lines are for this coverage, and include the field of the species in the other cells. In three PBEsol tests outside metals, a quarter of the coverage moved a line by 0.14 to 0.37 eV, or 14 to 27% of the species' change to the vacuum level. A line also depends on its structure: bonds 0.02 Å shorter moved one molecule's Hf 4f by 0.22 eV.", "substrate": {"about": "Its own lines are of a hole on one atom near the clean slab's middle, which is only 4 Å under its outermost atoms, moved by their initial-state shifts to the mean of that element's atoms there.", "binding_energy_eV": {"Ga 2p3/2": {"r²SCAN": 1123.11, "HSE06": 1123.21, "PBEsol": 1122.89}, "O 1s": {"r²SCAN": 536.34, "HSE06": 536.29, "PBEsol": 536.42}}, "standard_deviation_of_those_atoms'_levels_in_r²SCAN_eV": {"Ga": 0.11, "O": 0.21}, "electronic_permittivity_in_the_slab's_middle_in_r²SCAN": 3.9, "change_of_the_vacuum_level_from_the_clean_face's_in_r²SCAN_eV": 0.38}, "lines": [{"line": "Al 2p3/2", "atom": "Al1", "which_is": "Al in AlCl2, bonded to 2 Cl, and to 2 O of the surface", "atoms_like_it_with_itself": 1, "bond_lengths_ang": {"Cl": [2.07, 2.2], "surface O": [1.75, 1.8]}, "height_over_the_clean_face's_outermost_heavy_atom_ang": 1.3, "binding_energy_eV": {"r²SCAN": 80.84, "HSE06": 80.81, "PBEsol": 80.58}, "shifts": [{"from": "free AlCl3's Al bonded to 3 Cl", "eV": {"r²SCAN": -1.8, "HSE06": -1.82, "PBEsol": -1.82}, "initial-state_part_in_r²SCAN_eV": -0.61, "final-state_part_in_r²SCAN_eV": -1.19}], "in_r²SCAN": {"bader_charge_without_and_with_the_hole_e": [2.43, 2.74], "species'_gain_of_bader_electrons_with_the_hole": 0.3, "correction_for_the_hole's_images_already_included_eV": 2.39}}, {"line": "Cl 2p3/2", "atom": "Cl2", "which_is": "Cl in AlCl2, bonded to Al, and to Ga of the surface", "atoms_like_it_with_itself": 1, "bond_lengths_ang": {"Al": [2.2], "surface Ga": [2.37]}, "height_over_the_clean_face's_outermost_heavy_atom_ang": 1.8, "binding_energy_eV": {"r²SCAN": 205.97, "HSE06": 205.98, "PBEsol": 205.91}, "shifts": [{"from": "free AlCl3's Cl bonded to Al", "eV": {"r²SCAN": -0.46, "HSE06": -0.44, "PBEsol": -0.53}, "initial-state_part_in_r²SCAN_eV": 1.04, "final-state_part_in_r²SCAN_eV": -1.5}], "in_r²SCAN": {"bader_charge_without_and_with_the_hole_e": [-0.71, 0.02], "species'_gain_of_bader_electrons_with_the_hole": 0.23, "correction_for_the_hole's_images_already_included_eV": 2.4}}, {"line": "Cl 2p3/2", "atom": "Cl3", "which_is": "Cl, bonded to Ga of the surface", "atoms_like_it_with_itself": 1, "bond_lengths_ang": {"surface Ga": [2.14]}, "height_over_the_clean_face's_outermost_heavy_atom_ang": 1.9, "binding_energy_eV": {"r²SCAN": 204.27, "HSE06": 204.25, "PBEsol": 204.29}, "shifts": [{"from": "free AlCl3's Cl bonded to Al", "eV": {"r²SCAN": -2.16, "HSE06": -2.18, "PBEsol": -2.15}, "initial-state_part_in_r²SCAN_eV": -0.67, "final-state_part_in_r²SCAN_eV": -1.49}], "in_r²SCAN": {"bader_charge_without_and_with_the_hole_e": [-0.58, 0.12], "species'_gain_of_bader_electrons_with_the_hole": 0.28, "correction_for_the_hole's_images_already_included_eV": 2.4}}, {"line": "Cl 2p3/2", "atom": "Cl4", "which_is": "Cl in AlCl2, bonded to Al", "atoms_like_it_with_itself": 1, "bond_lengths_ang": {"Al": [2.07]}, "height_over_the_clean_face's_outermost_heavy_atom_ang": 2.8, "binding_energy_eV": {"r²SCAN": 204.98, "HSE06": 204.98, "PBEsol": 204.98}, "shifts": [{"from": "free AlCl3's Cl bonded to Al", "eV": {"r²SCAN": -1.45, "HSE06": -1.45, "PBEsol": -1.46}, "initial-state_part_in_r²SCAN_eV": -0.41, "final-state_part_in_r²SCAN_eV": -1.04}], "in_r²SCAN": {"bader_charge_without_and_with_the_hole_e": [-0.78, 0.05], "species'_gain_of_bader_electrons_with_the_hole": 0.14, "correction_for_the_hole's_images_already_included_eV": 2.57}}, {"line": "Ga 2p3/2", "atom": "Ga5", "which_is": "surface Ga bonded to 3 O, and to Cl of the species", "atoms_like_it_with_itself": 2, "bond_lengths_ang": {"O": [1.75, 1.82, 1.88], "species Cl": [2.37]}, "height_over_the_clean_face's_outermost_heavy_atom_ang": -0.2, "binding_energy_eV": {"r²SCAN": 1123.25, "HSE06": 1123.33, "PBEsol": 1123.06}, "shifts": [{"from": "the substrate's own line", "eV": {"r²SCAN": 0.14, "HSE06": 0.12, "PBEsol": 0.16}, "initial-state_part_in_r²SCAN_eV": 0.22, "final-state_part_in_r²SCAN_eV": -0.08}], "in_r²SCAN": {"bader_charge_without_and_with_the_hole_e": [1.82, 2.19], "range_of_the_like_atoms'_initial-state_shifts_from_this_one_eV": [0.0, 0.12], "correction_for_the_hole's_images_already_included_eV": 2.21}}, {"line": "O 1s", "atom": "O6", "which_is": "surface O bonded to 2 Ga, and to Al of the species", "atoms_like_it_with_itself": 1, "bond_lengths_ang": {"Ga": [1.9, 1.93], "species Al": [1.75]}, "height_over_the_clean_face's_outermost_heavy_atom_ang": 0.0, "binding_energy_eV": {"r²SCAN": 537.14, "HSE06": 537.11, "PBEsol": 537.15}, "shifts": [{"from": "the substrate's own line", "eV": {"r²SCAN": 0.79, "HSE06": 0.81, "PBEsol": 0.73}, "initial-state_part_in_r²SCAN_eV": 0.56, "final-state_part_in_r²SCAN_eV": 0.23}], "in_r²SCAN": {"bader_charge_without_and_with_the_hole_e": [-1.44, -0.85], "correction_for_the_hole's_images_already_included_eV": 2.25}}, {"line": "O 1s", "atom": "O7", "which_is": "surface O bonded to 2 Ga, and to Al of the species", "atoms_like_it_with_itself": 1, "bond_lengths_ang": {"Ga": [1.88, 1.92], "species Al": [1.8]}, "height_over_the_clean_face's_outermost_heavy_atom_ang": 0.4, "binding_energy_eV": {"r²SCAN": 537.9, "HSE06": 537.91, "PBEsol": 537.9}, "shifts": [{"from": "the substrate's own line", "eV": {"r²SCAN": 1.56, "HSE06": 1.62, "PBEsol": 1.48}, "initial-state_part_in_r²SCAN_eV": 1.42, "final-state_part_in_r²SCAN_eV": 0.14}], "in_r²SCAN": {"bader_charge_without_and_with_the_hole_e": [-1.4, -0.85], "correction_for_the_hole's_images_already_included_eV": 2.25}}, {"line": "Ga 2p3/2", "atom": "Ga8", "which_is": "surface Ga bonded to 5 O", "atoms_like_it_with_itself": 1, "bond_lengths_ang": {"O": [1.84, 1.92, 1.93, 1.98, 2.08]}, "height_over_the_clean_face's_outermost_heavy_atom_ang": -1.7, "binding_energy_eV": {"r²SCAN": 1123.68, "HSE06": 1123.81, "PBEsol": 1123.42}, "shifts": [{"from": "the substrate's own line", "eV": {"r²SCAN": 0.58, "HSE06": 0.6, "PBEsol": 0.53}, "initial-state_part_in_r²SCAN_eV": 0.6, "final-state_part_in_r²SCAN_eV": -0.02}], "in_r²SCAN": {"bader_charge_without_and_with_the_hole_e": [1.94, 2.32], "correction_for_the_hole's_images_already_included_eV": 2.1}}], "agreement_of_the_functionals": {"shifts_whose_sign_they_agree_on": 8, "shifts_whose_sign_they_disagree_on": 0, "their_mean_span": "0.06 eV, or 6% of the shifts' mean size"}, "clean_face's_top_atoms'_binding_energies_in_r²SCAN_eV": ["O bonded to 2 Ga, 0.0 Å deep: 535.48", "Ga bonded to 3 O, 0.4 Å deep: 1123.61", "O bonded to 3 Ga, 0.0 Å deep: 536.66", "Ga bonded to 4 O, 0.4 Å deep: 1123.31", "Ga bonded to 6 O, 1.5 Å deep: 1123.10", "O bonded to 4 Ga, 1.7 Å deep: 536.50", "Ga bonded to 4 O, 1.5 Å deep: 1122.93", "O bonded to 3 Ga, 1.7 Å deep: 536.18"], "structure": {"about": "In Å, with z along the outward normal. The atoms with lines are numbered, and the rest of the species and the slab's nearest atoms follow.", "cell_ang": [[11.595, 0.0, 0.0], [-2.913, 11.854, 0.0], [0.0, 0.0, 21.0]], "atoms": ["Al1 0.00 0.00 0.00", "Cl2 0.58 -2.05 0.57", "Cl3 -3.17 -1.86 0.65", "Cl4 -0.43 1.33 1.54", "Ga5 0.04 -3.22 -1.43", "O6 -1.18 -0.13 -1.29", "O7 1.49 0.51 -0.88", "Ga8 -0.27 -0.12 -2.99", "O -1.48 -4.07 -1.35", "O 1.55 -4.25 -1.39", "O -1.40 -0.07 -4.43", "O 0.08 -2.00 -2.86", "Ga 2.98 -0.36 -1.62", "Ga -2.93 -0.89 -1.24", "Ga 1.47 2.28 -1.63", "O 0.05 1.83 -2.85", "O 1.27 0.06 -4.37", "O 2.80 1.83 -2.90", "Ga -0.14 -0.10 -5.88", "O -2.90 -1.94 -2.77", "Ga 0.00 -3.03 -4.43", "Ga -2.68 -3.90 -2.71", "O -4.31 0.30 -1.43", "Ga 1.42 -6.07 -1.71", "O 4.61 0.06 -1.27", "Ga -2.99 -1.02 -4.39", "Ga 1.56 2.02 -4.51", "O 0.11 -5.99 -3.05", "O 2.73 -1.79 -2.73", "O -2.94 2.00 -3.06", "Ga 3.03 -3.81 -2.67", "O -4.22 -4.31 -1.32"]}, "run_times": ["the ground state of a slab in VASP, in PBEsol and then r²SCAN and then HSE06, with its answer to a field (124 atoms): 2,825 s on 16 vCPUs (AMD EPYC).", "a core hole of a slab in VASP, in PBEsol and then r²SCAN and then HSE06, 8 runs (124 atoms): 1,519 to 1,987 s each on 16 vCPUs (AMD EPYC)."]}